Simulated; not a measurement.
{"material": "amorphous Zr₀.₇La₀.₃O₁.₈₅ on Si", "family": "amorphous insulators on silicon, germanium and other cubic channels", "design": {"channel": "Si", "host": "Zr", "guest": "La", "share": 0.3, "nitrogen": 0}, "what": "one cell of amorphous Zr₀.₇La₀.₃O₁.₈₅", "formula": "La10Zr24O63", "method": "Quenched from the melt with the learned potential PET-MAD, which also gave the vibrations, and relaxed with its cell in r²SCAN (our DFT code). The gap with vibrations is from one snapshot, so its difference from the gap at rest is noisy. A gap is at Γ. It passes over one filled level for every 20 anions, and up to as many empty ones that are spread over fewer than ten atoms. The optical permittivity is from r²SCAN in VASP.", "check_against_measurements": {"summary": "This method failed its check, against internal photoemission from one group on 12 channels and photoemission from seven groups on silicon. Between channels, a change in the insulator's conduction edge over the channel's valence edge was 0.68 eV off (root mean square), where 0.5 was allowed and predicting no change gives 0.70. A change of insulator was 0.69 eV off for electrons, against 0.64, and 0.87 for holes, against 0.92. Without silica, both were about twice as far off as predicting no change. Against internal photoemission, the conduction edges of insulators other than silica lay 0.5 eV too low on silicon, on average, and 0.5 eV too high on germanium. Barriers for holes were 0.7 eV too high on average, and Al₂O₃'s and HfO₂'s on silicon 0.9 to 2.3 eV too high. Nine of the alloy channels weren't compared, SiGe among them. The channel's gap, which the barrier for electrons subtracts, is unchecked, as are the density, the permittivity and the bonds.", "properties": {}}, "caveats": ["By our own rule, a cell is partly crystallised if its cations' strongest Bragg peak is over half a perfect crystal's. Glassy ones have 0.15 to 0.4 of it, and some lie between.", "The hybrid's gaps of these glasses can miss those of real films by about 2 eV either way. Silica's is 9.9 eV against a measured 8.9 (Afanas'ev and Stesmans, 2000)."], "quench_ps": 13.8, "partly_crystallised": false, "density_g_cm3": 5.543, "optical_permittivity_zz": 4.297, "gap_ev": {"r2scan": 4.424, "hse06": 5.486, "dielectric_dependent_pbe0": 6.087, "dielectric_dependent_pbe0_with_vibrations": 5.819}, "cations": {"La": {"anions_around": 7.0, "median_bond_angstrom": 2.469}, "Zr": {"anions_around": 6.25, "median_bond_angstrom": 2.112}}, "largest_force_left_ev_angstrom": 0.035, "structure_from_learned_potential": {"lattice_angstrom": [[11.109, 0.0, 0.0], [0.0, 11.109, 0.0], [0.0, 0.0, 11.109]], "sites_fractional": [["La", 0.5985, 0.4154, 0.0965], ["O", 0.0487, 0.6034, 0.5816], ["O", 0.9875, 0.0871, 0.7531], ["O", 0.2417, 0.772, 0.4781], ["Zr", 0.2646, 0.392, 0.2988], ["Zr", 0.8581, 0.5911, 0.0472], ["Zr", 0.5271, 0.3955, 0.4253], ["Zr", 0.892, 0.7216, 0.5794], ["O", 0.6038, 0.2754, 0.2718], ["O", 0.9882, 0.8082, 0.4413], ["O", 0.3519, 0.4891, 0.429], ["Zr", 0.6569, 0.8479, 0.1127], ["O", 0.4904, 0.0346, 0.3783], ["O", 0.379, 0.6414, 0.6395], ["O", 0.2883, 0.5548, 0.184], ["Zr", 0.6666, 0.6403, 0.3317], ["Zr", 0.2248, 0.5894, 0.5233], ["O", 0.5837, 0.7852, 0.7632], ["La", 0.9135, 0.9296, 0.2848], ["O", 0.5279, 0.7427, 0.4027], ["O", 0.228, 0.9708, 0.6823], ["O", 0.5975, 0.6738, 0.1511], ["O", 0.5675, 0.5569, 0.7453], ["O", 0.6898, 0.3218, 0.4771], ["Zr", 0.9545, 0.5288, 0.3357], ["La", 0.26, 0.9332, 0.0687], ["O", 0.5019, 0.0901, 0.6912], ["O", 0.889, 0.1663, 0.9586], ["Zr", 0.2747, 0.3249, 0.0008], ["La", 0.0347, 0.5092, 0.7772], ["La", 0.4103, 0.9032, 0.777], ["O", 0.7604, 0.749, 0.9808], ["O", 0.5912, 0.017, 0.1491], ["O", 0.3838, 0.3272, 0.1466], ["La", 0.7239, 0.4409, 0.6584], ["La", 0.935, 0.8687, 0.8801], ["O", 0.1349, 0.2153, 0.9603], ["Zr", 0.4106, 0.6725, 0.1191], ["O", 0.1132, 0.9412, 0.2141], ["O", 0.0056, 0.6686, 0.9446], ["Zr", 0.476, 0.15, 0.229], ["O", 0.1854, 0.2157, 0.6735], ["O", 0.2536, 0.7216, 0.0261], ["O", 0.4047, 0.3306, 0.8636], ["O", 0.4665, 0.8764, 0.5742], ["Zr", 0.7799, 0.2533, 0.3288], ["Zr", 0.3912, 0.8706, 0.3991], ["O", 0.8128, 0.9557, 0.0827], ["O", 0.3819, 0.8271, 0.2209], ["O", 0.4649, 0.3615, 0.6123], ["O", 0.1145, 0.9468, 0.9203], ["O", 0.2256, 0.4721, 0.6701], ["Zr", 0.8233, 0.1793, 0.7813], ["O", 0.9592, 0.4434, 0.0026], ["Zr", 0.9867, 0.2717, 0.0732], ["Zr", 0.1431, 0.581, 0.0665], ["O", 0.7963, 0.2704, 0.1401], ["O", 0.2571, 0.0029, 0.4359], ["O", 0.9967, 0.8402, 0.6774], ["O", 0.1731, 0.2574, 0.3992], ["O", 0.1316, 0.5085, 0.3748], ["O", 0.5467, 0.5041, 0.2824], ["O", 0.9224, 0.3564, 0.383], ["O", 0.8463, 0.6088, 0.7178], ["O", 0.5632, 0.2091, 0.0321], ["Zr", 0.6047, 0.6622, 0.8988], ["O", 0.301, 0.1059, 0.1933], ["La", 0.6573, 0.004, 0.5303], ["La", 0.3467, 0.1652, 0.5547], ["O", 0.7243, 0.8014, 0.5588], ["Zr", 0.7287, 0.1166, 0.0501], ["O", 0.4017, 0.2664, 0.3733], ["Zr", 0.1169, 0.9007, 0.5385], ["O", 0.9113, 0.3371, 0.7203], ["O", 0.2097, 0.477, 0.9264], ["O", 0.7179, 0.5193, 0.9552], ["Zr", 0.3964, 0.4716, 0.7334], ["O", 0.6862, 0.0701, 0.8757], ["O", 0.7763, 0.0813, 0.3584], ["Zr", 0.152, 0.0974, 0.3047], ["O", 0.4682, 0.5628, 0.9754], ["O", 0.7427, 0.8021, 0.2682], ["O", 0.9999, 0.1632, 0.2183], ["O", 0.3515, 0.0793, 0.894], ["O", 0.7926, 0.5263, 0.213], ["O", 0.5045, 0.8078, 0.9907], ["La", 0.0118, 0.2307, 0.5548], ["O", 0.8316, 0.6099, 0.4344], ["O", 0.0036, 0.6215, 0.1816], ["Zr", 0.5257, 0.1848, 0.8465], ["O", 0.0336, 0.0452, 0.4522], ["O", 0.6129, 0.5539, 0.5039], ["Zr", 0.552, 0.7059, 0.5964], ["O", 0.7978, 0.1266, 0.6149], ["O", 0.6663, 0.29, 0.7961], ["Zr", 0.1571, 0.0919, 0.8091], ["O", 0.1435, 0.3745, 0.1418]]}, "structure_after_r2scan": {"lattice_angstrom": [[11.04, -0.018, 0.133], [-0.018, 11.277, 0.163], [0.133, 0.163, 11.04]], "sites_fractional": [["La", 0.6003, 0.4144, 0.096], ["O", 0.0572, 0.6193, 0.5928], ["O", 0.9848, 0.0799, 0.7672], ["O", 0.2451, 0.7749, 0.4779], ["Zr", 0.2619, 0.3951, 0.3017], ["Zr", 0.8617, 0.5927, 0.0418], ["Zr", 0.524, 0.3964, 0.4267], ["Zr", 0.8911, 0.7207, 0.577], ["O", 0.6019, 0.2787, 0.2756], ["O", 0.9917, 0.8101, 0.4381], ["O", 0.3501, 0.4889, 0.427], ["Zr", 0.6598, 0.8495, 0.1089], ["O", 0.4911, 0.0382, 0.3835], ["O", 0.3755, 0.6386, 0.6398], ["O", 0.2832, 0.5567, 0.1846], ["Zr", 0.6687, 0.6399, 0.3291], ["Zr", 0.226, 0.5919, 0.5241], ["O", 0.5803, 0.783, 0.7594], ["La", 0.9119, 0.9334, 0.2851], ["O", 0.5297, 0.743, 0.4021], ["O", 0.2263, 0.9748, 0.68], ["O", 0.6004, 0.6785, 0.1521], ["O", 0.5621, 0.5569, 0.748], ["O", 0.6858, 0.3207, 0.4806], ["Zr", 0.9535, 0.524, 0.3284], ["La", 0.2684, 0.9343, 0.0717], ["O", 0.5041, 0.0859, 0.6927], ["O", 0.8848, 0.1778, 0.958], ["Zr", 0.2738, 0.3276, 0.0071], ["La", 0.0318, 0.5041, 0.775], ["La", 0.4034, 0.8974, 0.7769], ["O", 0.7651, 0.7508, 0.976], ["O", 0.5916, 0.0138, 0.1544], ["O", 0.383, 0.3336, 0.1504], ["La", 0.7181, 0.4397, 0.6588], ["La", 0.9414, 0.8722, 0.8779], ["O", 0.1367, 0.2168, 0.9611], ["Zr", 0.4135, 0.6724, 0.1257], ["O", 0.1144, 0.947, 0.2132], ["O", 0.0115, 0.6667, 0.9359], ["Zr", 0.4773, 0.1533, 0.2313], ["O", 0.1828, 0.2135, 0.672], ["O", 0.2629, 0.7254, 0.023], ["O", 0.4052, 0.325, 0.868], ["O", 0.4659, 0.8738, 0.574], ["Zr", 0.7766, 0.2527, 0.3325], ["Zr", 0.3942, 0.8726, 0.3992], ["O", 0.8159, 0.9588, 0.0791], ["O", 0.3831, 0.8254, 0.2232], ["O", 0.4618, 0.3632, 0.6152], ["O", 0.1248, 0.9424, 0.9208], ["O", 0.2226, 0.4686, 0.6677], ["Zr", 0.8195, 0.1801, 0.7823], ["O", 0.9585, 0.4437, 0.9977], ["Zr", 0.9844, 0.2748, 0.0733], ["Zr", 0.1497, 0.5875, 0.0562], ["O", 0.7944, 0.2705, 0.1425], ["O", 0.2569, 0.0023, 0.4307], ["O", 0.987, 0.844, 0.6736], ["O", 0.1693, 0.2545, 0.3947], ["O", 0.126, 0.5074, 0.3828], ["O", 0.5455, 0.5065, 0.2803], ["O", 0.9201, 0.3533, 0.3812], ["O", 0.8427, 0.602, 0.7123], ["O", 0.5599, 0.2067, 0.0401], ["Zr", 0.6064, 0.6636, 0.8987], ["O", 0.3045, 0.1102, 0.1878], ["La", 0.6571, 0.0023, 0.5371], ["La", 0.3454, 0.1572, 0.554], ["O", 0.7241, 0.7993, 0.5551], ["Zr", 0.7284, 0.1176, 0.0549], ["O", 0.399, 0.2685, 0.3765], ["Zr", 0.1164, 0.8998, 0.5363], ["O", 0.9082, 0.3343, 0.7137], ["O", 0.2193, 0.4796, 0.9222], ["O", 0.7208, 0.5237, 0.9532], ["Zr", 0.3908, 0.4682, 0.7371], ["O", 0.6837, 0.0712, 0.8823], ["O", 0.7724, 0.0816, 0.3601], ["Zr", 0.1519, 0.0993, 0.3008], ["O", 0.4724, 0.5651, 0.9845], ["O", 0.7484, 0.7993, 0.2629], ["O", 0.9973, 0.1614, 0.2172], ["O", 0.355, 0.0719, 0.8951], ["O", 0.7928, 0.5261, 0.2101], ["O", 0.5088, 0.8082, 0.9907], ["La", 0.0093, 0.2259, 0.5514], ["O", 0.8385, 0.6084, 0.4321], ["O", 0.0075, 0.6187, 0.1735], ["Zr", 0.5208, 0.1766, 0.851], ["O", 0.033, 0.0437, 0.4514], ["O", 0.6117, 0.5535, 0.5014], ["Zr", 0.55, 0.7034, 0.595], ["O", 0.8034, 0.121, 0.6178], ["O", 0.6622, 0.2858, 0.7959], ["Zr", 0.1558, 0.0938, 0.8131], ["O", 0.1401, 0.3753, 0.1424]]}, "run_times": ["r²SCAN and HSE06 on the channel's crystal in our DFT code (8 atoms): 26 s on 16 vCPUs (Intel Xeon).", "melt, quench and vibrations of the glass with PET-MAD, 6 runs (97 atoms): 1,274 to 2,112 s each on 4 vCPUs (AMD EPYC, Intel Xeon).", "r²SCAN relaxation of the glass in our DFT code, 6 runs (97 atoms): 145 to 419 s each on 16 vCPUs (AMD EPYC).", "levels of the glass in our DFT code, once with HSE06 and twice with dielectric-dependent PBE0, 6 runs (97 atoms): 240 to 477 s each on 16 vCPUs (AMD EPYC, Intel Xeon).", "melt and quench of the insulator on the channel with PET-MAD, 10 runs (218 atoms): 539 to 1,096 s each on 16 vCPUs (AMD EPYC, Intel Xeon).", "r²SCAN relaxation of the stack in our DFT code, 10 runs (218 atoms): 180 to 417 s each on 16 vCPUs (AMD EPYC, Intel Xeon)."]}